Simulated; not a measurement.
{"subject": "A step of wet etching: the Si–O bond of Si(OH)₂–O in the ring Si(OH)₂O(Si(OH)₂O), attacked in water by HF, with 3 further water molecules", "context": "The cluster is a free molecule that stands for one site of strained SiO₂, with no lattice to hold it. The etchant is met in dilute HF. Clusters and etchants are crossed systematically, so this needn't be a workable etch, and one step's rate isn't a film's etch rate.", "cluster_smiles": "O[Si]1(O)O[Si:1](O)(O)[O:2]1", "etchant_smiles": "[FH:3]", "numbered_atoms": "1 is the centre, 2 leaves it, and 3 or an atom like it attacks. Protons on N, O, S and halogens are free to move, so the names are of the starting forms.", "total_charge": 0, "method": {"search": "A learned potential (OrbMol-v2), with a correction for the solvent that we fitted to DFT, searched at random for the complexes, intermediates and saddles, with protons passing directly or by way of the other molecules. It kept only paths on which the named etchant breaks the named bond, though a water may bind the centre too, and which leave the cluster's other bonds whole. So an attack by another of the molecules, on another bond or on a capping group may be faster. Most of that search ran on a quicker network that we taught to copy the potential, which then refined the lowest. All structures are closed shells, so no path by way of radicals, or of the solid's own electrons and holes, was searched.", "structures_and_vibrations": "B3LYP-D4 in PySCF, in a C-PCM continuum of water with SMD's radii (but at least 2 Å for metals), then converged the lowest candidates, followed each saddle downhill to both its ends by relaxations in short steps, and gave the vibrations, by differences of its forces. Its basis is def2-SVP on H to F, and def2-TZVP on heavier atoms without the main groups' f functions, with diffuse functions on N, chalcogens and halogens. Every structure, vibration and energy here is from DFT or beyond. ", "energies": "Final energies are single points by PySCF, in the def2-TZVPD basis with density fitting, in SMD's continuum of water at 25 °C, with SMD18's radii for Br and I and at least 2 Å for each metal. Elements past Kr have def2's scalar-relativistic core potentials, and there is no other relativity, no spin–orbit coupling and no counterpoise correction. The second continuum is C-PCM, with 1.2 times the van der Waals radii (1.32 Å for H, and at least 2.4 Å for metals) and no surface tensions. The values in a vacuum are on the same structures. There most ions with two or more negative charges don't bind their last electrons, which only the basis holds in. CCSD(T) is a composite estimate of its basis limit in a vacuum, with ωB97M-V's solvation energy added: Hartree–Fock in quadruple zeta, MP2's correlation extrapolated from triple and quadruple zeta (both by PySCF), and Psi4's DLPNO-CCSD(T) less its local MP2 in triple zeta, with its normal cut-offs, but for a tight one on pairs and looser ones on triples. The bases are jun-cc-pV(n+d)Z for H, B to F and Al to Cl, cc-pwCVnZ for the d block, and aug-cc-pwCVnZ less its highest diffuse shell for the heavier p block, with core potentials from Cu on. The d block's outer cores and the heavier p block's d shells are correlated, and other cores are frozen. On 14 small reactions of ours, the local approximation was 0.014 eV (0.6% of their mean size) from canonical CCSD(T) on average, and at most 0.04 eV (3%), and bound every complex a little too weakly.", "charges_and_bond_orders": "Charges, Wiberg's bond orders (both in intrinsic atomic orbitals) and frontier levels are ωB97M-V's in SMD. Atoms are numbered by their lines in that point's own structure, and angles are in degrees.", "free_energies": "A free energy adds to each method's energy the zero-point and thermal terms of a rigid rotor and harmonic oscillator, with Grimme's free-rotor entropy for soft modes, at 1 mol/L. Each state is the lowest arrangement that was found for it, with no symmetry number or entropy of conformers, so values are for one bond. Changes of conformer and of hydrogen bonds, the moves of protons away from an intermediate's centre or within the reactants' and products' complexes, and a metal's uptake of water are all taken to be fast.", "barriers_and_rates": "The barrier is the largest rise in free energy along the path, from the separate reactants, their complex, or any intermediate that is reached before that rise's top. B3LYP-D4, with estimated thermal terms, judges which minima off the path are so reached. But where such a minimum seemed deep enough to raise the barrier, and its way in lay within about 30 kJ/mol of that top, ωB97M-V at 25 °C settles it for all methods. Every method's barrier is along the path that is lowest by ωB97M-V, which needn't be its own lowest. Rates are Eyring's, with no tunnelling or recrossing. The continuum is that of pure water at 25 °C at every temperature, which is a rough stand-in for a hot or concentrated bath, and its own entropy is counted in the energy. Bringing molecules together costs a gas's entropy here, so a barrier from the separate reactants probably grows too fast with temperature, by roughly 15 kJ/mol in 100 K, and these rates give no reliable activation energy."}, "known_errors": "These calculations missed their check against measurements, in every method. On 31 measured rates of molecules in water, ωB97M-V's barriers are 13 kJ/mol (17%) off on average, which is over a hundredfold in rate. It orders 49 of 53 clearly different pairs of molecules' rates rightly, but its differences are about as far off as the measured ones are large. Against 19 etch rates of Si, Ge and their compounds, each taken as one site's barrier, it's 27 kJ/mol (30%) off, and orders only 16 of 21 clear pairs rightly, so it doesn't predict selectivities. Its 22 activation energies are 30 kJ/mol (51%) too low on average. No molecule tested an oxidation, fluoride's attack on Si, or any bond of Si or Ge but Si–O, and nothing tested HfO₂, ZrO₂, a low-k film or any III–V compound but AlN. For Si–O bonds, ωB97M-V's barriers are 13 kJ/mol (19%) too high on average for four methylsiloxanes with H₃O⁺ and OH⁻, but 30 (30%) too low against six etch rates of silica. In our own tests, three new searches in place of the one, with an earlier and less thorough way of following them up, moved 102 barriers by 4 kJ/mol (6%) on average, 13 of them by over 10, and by at most 26. Converging and vibrating the structures again in a triple-zeta basis on every atom moved 21 smaller cases' barriers by 1.2 kJ/mol (1.4%) on average, and by at most 4. The forces leave out the grid's response. Adding it, on a finer grid, moved 34 structures' free energies by 0.3 kJ/mol on average (0.4% of a typical barrier), and by at most 3.", "separate_reactants": {"about": "The zero of every level is the cluster alone at 1 mol/L, and the etchant together with its waters at 1 mol/L, each in the continuum.", "cluster": {"centre": "Si5", "centre's_charge": 1.97, "centre's_neighbours": [{"atoms": "Si5–O8", "group": "O(Si), which leaves", "length_ang": 1.678, "bond_order": 0.66, "charge": -1.06, "hydrogen_bonds_accepted": 0}, {"atoms": "Si5–O4", "group": "O(Si)", "length_ang": 1.677, "bond_order": 0.66, "charge": -1.06, "hydrogen_bonds_accepted": 0, "angle_from_the_leaving_atom": 88}, {"atoms": "Si5–O6", "group": "OH", "length_ang": 1.614, "bond_order": 0.8, "charge": -0.89, "hydrogen_bonds_accepted": 0, "angle_from_the_leaving_atom": 116}, {"atoms": "Si5–O7", "group": "OH", "length_ang": 1.614, "bond_order": 0.8, "charge": -0.89, "hydrogen_bonds_accepted": 0, "angle_from_the_leaving_atom": 116}], "highest_filled_eV": -11.492, "lowest_empty_eV": 0.429}, "etchant_with_its_waters": {"molecules": "HF + 3 H₂O", "highest_filled_eV": -11.694}}, "mechanism": "associative: the centre takes a new group, and the bond breaks afterwards", "lowest_path_found": [{"point": "the reactants' complex", "molecules": "Si₂H₄O₆ + HF + 3 H₂O", "free_energy_at_25_C_kJ_per_mol": {"ωB97M-V": 12.8, "PBE0-D3(BJ)": 4.6, "r²SCAN-D4": 6.0, "LC-ωPBE-D3(BJ)": 11.8, "CCSD(T)": 15.4, "ωB97M-V in C-PCM": 10.6}, "energy_without_thermal_terms_by_ωB97M-V_kJ_per_mol": -46.8, "centre": "Si5", "centre's_charge": 1.95, "centre's_neighbours": [{"atoms": "Si5–O8", "group": "O(Si), which leaves", "length_ang": 1.688, "bond_order": 0.63, "charge": -1.03, "hydrogen_bonds_accepted": 1}, {"atoms": "Si5–O4", "group": "O(Si)", "length_ang": 1.677, "bond_order": 0.66, "charge": -1.06, "hydrogen_bonds_accepted": 0, "angle_from_the_leaving_atom": 88}, {"atoms": "Si5–O6", "group": "OH", "length_ang": 1.618, "bond_order": 0.8, "charge": -0.89, "hydrogen_bonds_accepted": 0, "angle_from_the_leaving_atom": 116}, {"atoms": "Si5–O7", "group": "OH", "length_ang": 1.601, "bond_order": 0.84, "charge": -0.92, "hydrogen_bonds_accepted": 0, "angle_from_the_leaving_atom": 115}]}, {"point": "saddle 1", "what": "Between the two ends of its descents, Si5–F9 forms and H17 moves from F9 to O12.", "unstable_mode_per_cm": "157i", "that_mode_mostly_changes": ["Si5–F9", "O12–H17", "F9–H17"], "free_energy_at_25_C_kJ_per_mol": {"ωB97M-V": 25.2, "PBE0-D3(BJ)": 25.1, "r²SCAN-D4": 18.0, "LC-ωPBE-D3(BJ)": 28.2, "CCSD(T)": 33.1, "ωB97M-V in C-PCM": 30.8}, "energy_without_thermal_terms_by_ωB97M-V_kJ_per_mol": -35.6, "centre": "Si5", "centre's_charge": 1.92, "centre's_neighbours": [{"atoms": "Si5–O8", "group": "O(Si), which leaves", "length_ang": 1.697, "bond_order": 0.62, "charge": -1.06, "hydrogen_bonds_accepted": 0}, {"atoms": "Si5–O4", "group": "O(Si)", "length_ang": 1.694, "bond_order": 0.63, "charge": -1.03, "hydrogen_bonds_accepted": 1, "angle_from_the_leaving_atom": 87}, {"atoms": "Si5–O6", "group": "OH", "length_ang": 1.627, "bond_order": 0.78, "charge": -0.9, "hydrogen_bonds_accepted": 0, "angle_from_the_leaving_atom": 104}, {"atoms": "Si5–O7", "group": "OH", "length_ang": 1.628, "bond_order": 0.77, "charge": -0.9, "hydrogen_bonds_accepted": 0, "angle_from_the_leaving_atom": 104}, {"atoms": "Si5–F9", "group": "FH", "length_ang": 2.347, "bond_order": 0.15, "charge": -0.57, "hydrogen_bonds_accepted": 0, "angle_from_the_leaving_atom": 171}], "other_changing_bonds": [{"atoms": "F9–H17", "length_ang": 1.113, "bond_order": 0.43}, {"atoms": "O12–H17", "length_ang": 1.24, "bond_order": 0.39}]}, {"point": "intermediate 1", "what": "an adduct", "molecules": "Si₂H₄O₆F⁻ + H₃O⁺ + 2 H₂O", "free_energy_at_25_C_kJ_per_mol": {"ωB97M-V": -18.3, "PBE0-D3(BJ)": -20.0, "r²SCAN-D4": -26.3, "LC-ωPBE-D3(BJ)": -17.0, "CCSD(T)": -14.6, "ωB97M-V in C-PCM": -15.0}, "energy_without_thermal_terms_by_ωB97M-V_kJ_per_mol": -89.6, "centre": "Si5", "centre's_charge": 1.93, "centre's_neighbours": [{"atoms": "Si5–O8", "group": "O(Si), which leaves", "length_ang": 1.863, "bond_order": 0.43, "charge": -1.01, "hydrogen_bonds_accepted": 1}, {"atoms": "Si5–O4", "group": "O(Si)", "length_ang": 1.708, "bond_order": 0.63, "charge": -1.06, "hydrogen_bonds_accepted": 0, "angle_from_the_leaving_atom": 81}, {"atoms": "Si5–O6", "group": "OH", "length_ang": 1.674, "bond_order": 0.69, "charge": -0.88, "hydrogen_bonds_accepted": 1, "angle_from_the_leaving_atom": 90}, {"atoms": "Si5–O7", "group": "OH", "length_ang": 1.674, "bond_order": 0.69, "charge": -0.88, "hydrogen_bonds_accepted": 1, "angle_from_the_leaving_atom": 90}, {"atoms": "Si5–F9", "group": "F", "length_ang": 1.689, "bond_order": 0.53, "charge": -0.64, "hydrogen_bonds_accepted": 0, "angle_from_the_leaving_atom": 173}]}, {"point": "saddle 2", "what": "Between the two ends of its descents, Si5–O8 breaks and H23 moves from O12 to O8.", "unstable_mode_per_cm": "396i", "that_mode_mostly_changes": ["O12–H23", "O8–H23"], "free_energy_at_25_C_kJ_per_mol": {"ωB97M-V": -27.5, "PBE0-D3(BJ)": -28.5, "r²SCAN-D4": -35.1, "LC-ωPBE-D3(BJ)": -26.0, "CCSD(T)": -24.3, "ωB97M-V in C-PCM": -28.8}, "energy_without_thermal_terms_by_ωB97M-V_kJ_per_mol": -85.5, "note": "By ωB97M-V, with the thermal terms, it lies under a neighbouring minimum, and so is no barrier from that side.", "centre": "Si5", "centre's_charge": 1.95, "centre's_neighbours": [{"atoms": "Si5–O8", "group": "OH(Si), which leaves", "length_ang": 1.949, "bond_order": 0.35, "charge": -0.93, "hydrogen_bonds_accepted": 0}, {"atoms": "Si5–O4", "group": "O(Si)", "length_ang": 1.692, "bond_order": 0.65, "charge": -1.05, "hydrogen_bonds_accepted": 0, "angle_from_the_leaving_atom": 78}, {"atoms": "Si5–O6", "group": "OH", "length_ang": 1.663, "bond_order": 0.7, "charge": -0.88, "hydrogen_bonds_accepted": 1, "angle_from_the_leaving_atom": 88}, {"atoms": "Si5–O7", "group": "OH", "length_ang": 1.663, "bond_order": 0.7, "charge": -0.88, "hydrogen_bonds_accepted": 1, "angle_from_the_leaving_atom": 88}, {"atoms": "Si5–F9", "group": "F", "length_ang": 1.671, "bond_order": 0.55, "charge": -0.63, "hydrogen_bonds_accepted": 0, "angle_from_the_leaving_atom": 173}], "other_changing_bonds": [{"atoms": "O8–H23", "length_ang": 1.166, "bond_order": 0.45}, {"atoms": "O12–H23", "length_ang": 1.242, "bond_order": 0.38}]}, {"point": "the products' complex", "molecules": "Si₂H₅O₆F + 3 H₂O", "free_energy_at_25_C_kJ_per_mol": {"ωB97M-V": -93.9, "PBE0-D3(BJ)": -93.0, "r²SCAN-D4": -98.0, "LC-ωPBE-D3(BJ)": -87.6, "CCSD(T)": -98.0, "ωB97M-V in C-PCM": -98.0}, "energy_without_thermal_terms_by_ωB97M-V_kJ_per_mol": -160.3, "centre": "Si5", "centre's_charge": 2.02, "centre's_neighbours": [{"atoms": "Si5–O8", "group": "OH(Si), which leaves", "length_ang": 3.771, "bond_order": 0, "charge": -0.94, "hydrogen_bonds_accepted": 0}, {"atoms": "Si5–O4", "group": "O(Si)", "length_ang": 1.606, "bond_order": 0.74, "charge": -1.03, "hydrogen_bonds_accepted": 0}, {"atoms": "Si5–O6", "group": "OH", "length_ang": 1.637, "bond_order": 0.73, "charge": -0.89, "hydrogen_bonds_accepted": 1}, {"atoms": "Si5–O7", "group": "OH", "length_ang": 1.613, "bond_order": 0.81, "charge": -0.93, "hydrogen_bonds_accepted": 0}, {"atoms": "Si5–F9", "group": "F", "length_ang": 1.604, "bond_order": 0.63, "charge": -0.58, "hydrogen_bonds_accepted": 0}]}], "barrier": {"at_25_C_kJ_per_mol": {"ωB97M-V": 25.2, "PBE0-D3(BJ)": 25.1, "r²SCAN-D4": 18.0, "LC-ωPBE-D3(BJ)": 28.2, "CCSD(T)": 33.1, "ωB97M-V in C-PCM": 30.8}, "range_over_the_methods_kJ_per_mol": 15.1, "that_range_as_percent_of_ωB97M-V's_barrier": 60, "by_ωB97M-V_it_runs": "from the separate reactants to saddle 1", "its_parts_by_ωB97M-V_kJ_per_mol": {"energy_in_a_vacuum": -29.3, "the_continuum": -6.4, "zero_point_energy": 6.7, "thermal_enthalpy": -2.6, "minus_T_times_entropy": 56.7}, "the_same_rise_by_the_structures'_B3LYP-D4_kJ_per_mol": 19.7}, "rates": [{"celsius": 25, "barrier_by_ωB97M-V_kJ_per_mol": 25.2, "log10_of_the_rate_per_second_with_1_mol_per_L_of_etchant": {"ωB97M-V": 8.4, "PBE0-D3(BJ)": 8.4, "r²SCAN-D4": 9.6, "LC-ωPBE-D3(BJ)": 7.8, "CCSD(T)": 7.0, "ωB97M-V in C-PCM": 7.4}, "log10_of_the_dilute_rate_constant_from_the_separate_reactants_by_ωB97M-V_L_per_mol_s": 8.4}, {"celsius": 80, "barrier_by_ωB97M-V_kJ_per_mol": 36.0, "log10_of_the_rate_per_second_with_1_mol_per_L_of_etchant": {"ωB97M-V": 7.5, "PBE0-D3(BJ)": 7.6, "r²SCAN-D4": 8.6, "LC-ωPBE-D3(BJ)": 7.1, "CCSD(T)": 6.4, "ωB97M-V in C-PCM": 6.7}}], "net_reaction": {"about": "That bond's reaction with the neutral reagent, between separate molecules in the continuum with no explicit water, each at 1 mol/L but for water, which is pure. Against eight measured equilibria, ωB97M-V's net reactions are 28 kJ/mol (109%) too favourable for the four in which HF replaces a borate's OH, and 6 (47%) off on average for the rest. Against the NBS tables (Wagman et al., J. Phys. Chem. Ref. Data 11, Suppl. 2, 1982), ωB97M-V in SMD hydrates a lone HF 14 kJ/mol (43%) too weakly, and a water 4 kJ/mol (16%) too strongly, which by itself makes the side with HF too high.", "smiles": "F + O[Si]1(O)O[Si](O)(O)O1 >> O[Si](O)(O)O[Si](O)(O)F", "free_energy_at_25_C_kJ_per_mol": {"ωB97M-V": -111.8, "PBE0-D3(BJ)": -108.5, "r²SCAN-D4": -116.9, "LC-ωPBE-D3(BJ)": -107.9, "CCSD(T)": -114.0, "ωB97M-V in C-PCM": -112.1}, "energy_without_thermal_terms_by_ωB97M-V_kJ_per_mol": -146.2}, "other_saddles_or_held_points": {"about": "These are the structures' own B3LYP-D4 energies, with no thermal terms, above the reactants' complex. None is on the paths above.", "list": [{"between": ["the products' complex", "an adduct"], "is_a_saddle": true, "energy_kJ_per_mol": 8.8, "changing_bonds_ang": ["O–H 1.31", "Si–O 2.32", "O–H 1.12"]}, {"between": ["the reactants' complex", "an adduct"], "is_a_saddle": true, "energy_kJ_per_mol": 35.5, "changing_bonds_ang": ["Si–F 2.25", "F–H 1.13", "O–H 1.23"]}, {"between": ["the reactants' complex", "an adduct"], "is_a_saddle": true, "energy_kJ_per_mol": 37.6, "changing_bonds_ang": ["Si–F 2.24", "F–H 1.13", "O–H 1.22"]}]}, "starts_in_the_search": 8616, "series": ["Rings of O and Si(OH)₂, in which what changes is the ring's size", "Si(OH)₂–O in the ring Si(OH)₂O(Si(OH)₂O) with each etchant"], "structures_ang": {"the separate cluster": ["O 1.594 0.560 -1.748", "Si 0.501 0.804 -0.583", "O 0.276 2.393 -0.418", "O 0.780 -0.010 0.857", "Si -0.673 -0.838 0.728", "O -0.571 -2.446 0.640", "O -1.752 -0.583 1.901", "O -0.947 -0.028 -0.715", "H 1.903 -0.333 -1.968", "H 0.868 3.029 -0.848", "H 0.028 -2.868 0.005", "H -2.009 0.319 2.148"], "the reactants' complex": ["O 0.985 2.279 0.048", "Si -0.413 1.920 0.735", "O -1.258 3.299 0.778", "O -0.348 1.070 2.180", "Si -1.191 -0.232 1.544", "O -2.618 -0.517 2.252", "O -0.445 -1.647 1.488", "O -1.260 0.610 0.083", "F 0.542 -1.976 -2.556", "O -1.202 -0.322 -2.446", "O 2.911 0.523 -0.020", "O 1.652 -1.913 -0.096", "H 1.731 1.599 0.001", "H -2.159 3.301 1.138", "H -3.209 0.223 2.460", "H 0.370 -1.771 0.919", "H -1.269 0.026 -1.519", "H -0.218 -1.281 -2.514", "H -2.071 -0.701 -2.653", "H 3.453 0.602 -0.820", "H 2.514 -0.382 -0.061", "H 2.203 -2.695 0.068", "H 1.300 -2.016 -1.011"], "saddle 1": ["O 2.813 0.773 0.109", "Si 1.502 1.700 0.117", "O 1.922 3.047 -0.684", "O 0.101 0.929 -0.425", "Si -0.687 1.188 1.052", "O -1.813 2.360 1.131", "O -0.822 -0.088 2.054", "O 0.734 1.960 1.566", "F -2.489 0.123 -0.009", "O 2.446 -1.826 0.423", "O 0.356 -1.624 -1.403", "O -2.161 -2.065 -0.806", "H 2.715 -0.207 0.299", "H 1.314 3.802 -0.697", "H -2.711 2.115 0.859", "H -1.614 -0.640 1.974", "H -2.369 -0.910 -0.404", "H 2.088 -2.074 1.289", "H 1.696 -1.927 -0.207", "H 0.273 -0.662 -1.196", "H 0.629 -1.676 -2.333", "H -1.208 -2.042 -1.127", "H -2.715 -2.256 -1.582"], "intermediate 1": ["O -0.035 -3.092 -1.704", "Si -0.909 -1.788 -1.274", "O -1.796 -1.519 -2.611", "O -1.761 -1.920 0.138", "Si -1.036 -0.608 0.959", "O 0.404 -0.816 1.788", "O -1.589 0.954 0.721", "O -0.096 -0.515 -0.647", "F -1.988 -0.848 2.332", "O 2.715 0.554 1.248", "O -0.093 3.016 -0.280", "O 1.627 1.232 -0.988", "H 0.602 -3.456 -1.071", "H -2.414 -0.772 -2.613", "H 2.187 1.049 -0.154", "H -2.194 1.266 1.411", "H -0.562 3.448 -1.011", "H 1.933 0.001 1.500", "H 3.459 -0.064 1.174", "H 0.293 -0.943 2.742", "H -0.715 2.327 0.066", "H 1.050 2.046 -0.772", "H 0.920 0.450 -0.953"], "saddle 2": ["O -0.018 -2.971 -1.896", "Si -0.877 -1.679 -1.419", "O -1.742 -1.182 -2.697", "O -1.748 -1.883 -0.032", "Si -1.092 -0.666 0.943", "O 0.344 -0.927 1.740", "O -1.608 0.904 0.754", "O -0.061 -0.453 -0.697", "F -2.074 -1.008 2.251", "O 2.741 0.386 1.235", "O -0.221 3.028 -0.368", "O 1.623 1.226 -1.039", "H 0.532 -3.448 -1.255", "H -1.856 -1.756 -3.470", "H 2.174 1.049 -0.224", "H -2.241 1.204 1.424", "H 0.003 3.653 0.339", "H 1.910 -0.083 1.486", "H 2.877 1.051 1.928", "H 0.249 -1.133 2.683", "H -0.755 2.322 0.069", "H 1.075 2.033 -0.822", "H 0.767 0.333 -0.935"], "the products' complex": ["O 1.721 -0.891 -3.192", "Si 0.809 -0.687 -1.856", "O -0.600 -0.085 -2.400", "O 1.488 0.407 -0.839", "Si 1.691 1.101 0.595", "O 0.534 2.253 0.710", "O 1.722 0.070 1.835", "O 0.686 -2.119 -1.091", "F 3.120 1.829 0.604", "O -1.833 1.460 -0.538", "O -0.125 -1.815 1.481", "O -2.492 -0.593 1.187", "H 2.517 -1.440 -3.136", "H -1.117 0.496 -1.787", "H 0.412 2.731 1.546", "H 1.047 -0.666 1.829", "H -0.200 -2.580 2.072", "H -1.088 1.927 -0.100", "H -2.464 2.146 -0.808", "H 0.378 -2.117 -0.148", "H -1.030 -1.394 1.439", "H -2.326 0.179 0.595", "H -2.849 -0.213 2.004"]}, "run_times": ["search by a learned potential (OrbMol-v2) plus a model of solvation, 4 runs (11 to 23 atoms): 83 to 1,334 s each on 16 vCPUs (AMD EPYC, Intel Xeon).", "convergence of saddles, with the descents to their ends, by B3LYP-D4 in C-PCM water, in PySCF, 7 runs (23 atoms): 69 to 945 s each on 8 vCPUs (AMD EPYC).", "relaxation of the lowest candidates by B3LYP-D4 in C-PCM water, in PySCF, 5 runs (14 to 23 atoms): 35 to 294 s each on 8 vCPUs (AMD EPYC).", "vibrations by B3LYP-D4 in C-PCM water, in PySCF, 7 runs (12 to 23 atoms): 85 to 725 s each on 16 vCPUs (AMD EPYC, Intel Xeon).", "def2-TZVPD single points in PySCF, in four functionals in SMD water, and in ωB97M-V also in C-PCM and a vacuum, 13 runs (2 to 23 atoms): 11 to 944 s each on 4 vCPUs (AMD EPYC).", "relaxation of the lowest candidates by B3LYP-D4 in C-PCM water, in PySCF, 3 runs (2 to 12 atoms): 12 to 183 s each on 4 vCPUs (AMD EPYC, Intel Xeon).", "vibrations by B3LYP-D4 in C-PCM water, in PySCF, 2 runs (2 to 11 atoms): 7 to 113 s each on 4 vCPUs (AMD EPYC).", "search by a learned potential (OrbMol-v2) plus a model of solvation (2 atoms): 11 s on 4 vCPUs (AMD EPYC)."]}